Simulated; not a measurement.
{"formula": "PtS", "space_group": "P4_2/mmc", "property": "relaxed structure and ground state", "method": {"name": "PBE", "program": "VASP 6.6.1", "in_general": "The crystal is relaxed with density functional theory in VASP, a plane-wave PAW code, using PBE, a GGA functional, with spin. DFT starts from a learned potential's guess (PET-MAD or PET-OMat) where that lies near the starting structure, and from the starting structure too where the guess goes far. A few collinear magnetic orders are tried wherever a moment survives, and the relaxation keeps the starting symmetry unless such an order lowers it. All this is at 0 K, for perfectly ordered crystals, without zero-point energy, spin–orbit coupling, a Hubbard U or long-range dispersion forces. VASP gives the energies, forces and stresses, and our own optimiser moves the atoms and the cell, with the stress corrected for the finite cutoff."}, "structure": {"cell": {"a": 3.536, "c": 6.108}, "sites": [["Pt", "2c", 0, 0.5, 0], ["S", "2e", 0, 0, 0.25]], "relaxed_in": "PBE", "starting_structure": "a measured one from the Crystallography Open Database", "before_relaxation": {"space_group": "P4_2/mmc", "cell": {"a": 3.47, "c": 6.1}, "sites": [["Pt", "2c", 0, 0.5, 0], ["S", "2e", 0, 0, 0.25]]}}, "values": {"volume_Å3_per_atom": 19.09, "density_g_per_cm3": 9.88, "formation_energy_eV_per_atom": -0.432, "band_gap_eV": 0.4, "least_direct_gap_eV": 0.4, "magnetic_order": "none"}, "measured": ["Measured at an unlisted temperature: a = 3.470 Å and c = 6.100 Å (Bannister, Mineralogical Magazine and Journal of the Mineralogical Society, 1932; COD 1011334). Cells that old were often given in kX units, and so may be 0.2% too short. The relaxed volume is 4.0% larger."], "notes_on_the_results": {"notes": ["Relaxed PtS: space group P4_2/mmc, 4 atoms in the primitive cell, 19.09 Å³ per atom, 9.88 g/cm³", "Neighbours: Pt has 4 S at 2.34 Å [PtS₄ square, angles 82 to 98°]. S has 4 Pt at 2.34 Å. The shortest Pt–Pt distance is 3.54 Å.", "Formation energy: −0.432 eV per atom, from fcc Pt (space group Fm-3m) and orthorhombic S₈ (space group Fddd).", "Magnetism: no moments survive from a start with parallel spins.", "Band gap (PBE): 0.40 eV, direct, at M."]}, "run_times": {"this_calculation": ["VASP, PBE single point, 3 runs (4 atoms): from 14 s (294 k-points) to 19 s (64 k-points, spin-polarised, light settings) on 16 vCPUs (AMD EPYC), summing to 49 s.", "The learned potential PET-OMat, finite-difference Hessian to precondition DFT's relaxation (4 atoms): 10 s on 4 vCPUs (AMD EPYC).", "VASP, PBE relaxation (4 atoms, 128 k-points, 2 steps): 16 s on 16 vCPUs (Intel Xeon).", "VASP, PBE single point with band energies (4 atoms, 294 k-points, bands at 165 k-points): 17 s on 16 vCPUs (Intel Xeon).", "Together these used 23 vCPU-minutes."]}}